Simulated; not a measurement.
{"formula": "Sc6Ge2Te3Se", "space_group": "C2/m", "property": "plasma frequency and Fermi velocity", "method": {"name": "r²SCAN", "program": "The DFT code and BoltzTraP2 26.3.1", "known_error": "In our tests on 28 metals, its plasma frequencies missed the measured ones by 13% in the median and were mostly too high, most of all in the magnets Fe and FeSn, at 1.7 and 2.6 times the measured."}, "notes": ["BoltzTraP2 interpolated the bands from 614 irreducible k-points. The sums over the Fermi surface are at 300 K, without spin–orbit coupling. The plasma frequency is Drude's, unscreened. All electrons are taken to have one mean free path λ, which isn't calculated. Correlations that make electrons heavier are left out."], "values": {"plasma_frequency_eV": 3.23, "rms_fermi_velocity_1e5_m_per_s": 4.84, "resistivity_times_mean_free_path_1e-16_ohm_m2": 23.8, "lowest_plasma_frequency_eV": 2.57, "highest_plasma_frequency_eV": 3.61, "resistivity_times_mean_free_path_along_best_axis_1e-16_ohm_m2": 19.2, "resistivity_times_mean_free_path_along_worst_axis_1e-16_ohm_m2": 35.7}, "structure": {"cell": {"a": 17.662, "b": 4.001, "c": 8.126, "beta": 104.37}, "sites": [["Sc", "4i", 0.164, 0, 0.6085], ["Sc", "4i", 0.1742, 0, 0.0645], ["Sc", "4i", 0.4883, 0, 0.2594], ["Ge", "4i", 0.333, 0, 0.1672], ["Te", "2a", 0, 0, 0], ["Te", "4i", 0.3363, 0, 0.6654], ["Se", "2c", 0, 0, 0.5]], "relaxed_in": "r²SCAN", "starting_structure": "a calculated one from the Alexandria database"}, "ground_state": {"method": "r²SCAN", "program": "dft", "energy_above_hull_meV_per_atom": 8, "magnetic_order": "none"}, "notes_on_the_results": {"notes": ["The plasma frequency is 3.61 eV along b, 3.43 at 18° from [101] and 2.57 at 24° from [10−1], with a root mean square of 3.23. On their own k-mesh, these sums have 0.40 states per eV and atom at the Fermi level.", "The resistivity times λ is 19.2 × 10⁻¹⁶ Ω m² along b, 21.8 at 20° from [101] and 35.7 at 21° from [10−1], with a harmonic mean of 23.8."]}, "run_times": {"this_property": ["r²SCAN single point with band energies, 5 runs (12 atoms, 160 k-points): from 14 s (bands at 86 k-points) to 38 s (bands at 205 k-points) on 16 vCPUs, summing to 2.3 min.", "BoltzTraP2, band interpolation and Boltzmann transport, 3 runs (12 atoms, 5 bands): from 2 s (86 irreducible k-points) to 3 s (614 irreducible k-points) on 4 vCPUs (Intel Xeon), summing to 8 s.", "Together these used 37 vCPU-minutes."]}}